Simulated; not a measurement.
{"formula": "AgCrF7", "space_group": "Pnma", "property": "vacancy", "of": {"defect": "Ag vacancy", "charge": 0}, "method": {"name": "r²SCAN supercell, relaxed in a fixed cell", "program": "dft", "known_error": "In 25 pure metals the vacancy's energy was 0.3 eV from the measured one on average and up to 1.1 eV off, and five vacancies other than O's in compounds with a gap were 0.2 to 1.1 eV too low; no alloy or metallic compound was checked, and of magnetic compounds only two oxides, whose O vacancies were 0.3 and 0.9 eV too high."}, "notes": ["It is in an antiferromagnetic supercell of 72 atoms that repeats every 10.3 Å.", "In the compound the chemical potential of Ag is at most its element's, and wherever it is lower, the vacancy costs less by as much.", "Only the neutral defect was calculated, though in a crystal with a gap a charged one may cost less.", "The remaining notes are on the crystal's structure and ground state.", "r²SCAN can choose the wrong magnetic order, or give one to a crystal that really has none."], "caution": "Some of these results are doubtful; see the notes after them.", "structure": {"cell": {"a": 7.7, "b": 6.898, "c": 9.876}, "sites": [["Ag", "4c", 0.1489, 0.25, 0.2419], ["Cr", "4c", 0.3062, 0.25, 0.5624], ["F", "4c", 0.1066, 0.25, 0.6357], ["F", "4c", 0.4019, 0.25, 0.1865], ["F", "4c", 0.5144, 0.25, 0.4898], ["F", "8d", 0.1199, 0.5667, 0.1784], ["F", "8d", 0.2418, 0.0711, 0.4425]], "relaxed_in": "r²SCAN", "starting_structure": "a guess, made by putting other elements into another crystal's structure, and relaxing or resizing it with learned potentials"}, "values": {"formation_energy_with_its_atom_put_in_its_element_eV": 3.83, "the_same_with_no_atom_moved_eV": 4.8, "element_as": "fcc Ag (space group Fm-3m)", "change_of_net_moment_muB": 1.0}, "ground_state": {"method": "r²SCAN", "program": "dft", "energy_above_hull_meV_per_atom": 10, "magnetic_order": "antiferromagnetic"}, "notes_on_the_results": {"notes": ["Relaxing moves the nearest atoms: 4 F by 0.05 to 0.36 Å outwards. The only distance that shortens by 0.4 Å or more, to under 3.6 Å, is F–F, from 3.45 to 3.01 Å.", "The crystal's gap in r²SCAN is 0.66 eV, and the vacancy leaves 2.0 electrons in it, about 0.2 eV above the valence band, and 1.0 empty states in it, about 0.3 eV above the valence band. Further empty levels lie down to about 0.1 eV under the conduction band.", "Many real oxides, nitrides and halides trap a hole on one or two anions beside a cation's vacancy, and a functional without exact exchange tends to spread it. So such a vacancy's empty levels may lie much deeper in the gap, and nothing here shows that it is a shallow acceptor.", "A learned potential (PET-OMat) gave DFT its first guess, and found no other low minimum by pushing the atoms around this vacancy. From the undistorted crystal, DFT reached the same energy.", "The remaining notes are on the crystal's structure and ground state.", "Without a U, the gap in r²SCAN of a compound with moments on an open d shell can be several times too narrow."]}, "run_times": {"this_property": ["The learned potential PET-OMat, relaxations of a supercell with a vacancy (71 atoms, 1 defect position): 3.3 min on 16 vCPUs (AMD EPYC).", "r²SCAN relaxation in a fixed cell, 3 runs (16 k-points, spin-polarised): from 2.5 min (72 atoms, 7 steps) to 8.1 min (71 atoms, 13 steps) on 16 vCPUs (AMD EPYC), summing to 15 min.", "r²SCAN single point, 6 runs (spin-polarised): from 30 s (36 atoms, 32 k-points) to 2.8 min (71 atoms, 45 k-points) on 16 vCPUs, summing to 8.9 min.", "Together these used 7.3 vCPU-hours.", "Its runs, timed or not, include those on the perfect crystal, but not any shared ones behind its element's energy."]}}